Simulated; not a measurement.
{"formula": "BeSnP2", "space_group": "I-42d", "property": "pair of antisites", "of": {"defect": "Be and Sn on each other's sites", "charge": 0}, "method": {"name": "r²SCAN supercell, relaxed in a fixed cell", "program": "dft", "known_error": "It wasn't checked against measurement; in our tests larger cells changed it by up to 0.52 eV, and may change it by more where the two atoms aren't neighbours or leave their sites."}, "notes": ["Two nearby atoms of unlike elements, from among Be and Sn, were exchanged in a supercell of 64 atoms that repeats every 10.8 Å, and all atoms were relaxed in the fixed cell.", "Only the neutral defect was calculated, though in a crystal with a gap a charged one may cost less.", "The values leave out spin–orbit coupling.", "The remaining notes are on the crystal's structure and ground state.", "The gap in r²SCAN is typically 20 to 30% too narrow, by our tests."], "values": {"energy_to_exchange_two_nearby_atoms_eV": 1.11}, "structure": {"cell": {"a": 5.408, "c": 10.874}, "sites": [["Be", "4a", 0, 0, 0], ["Sn", "4b", 0, 0, 0.5], ["P", "8d", 0.1986, 0.25, 0.125]], "relaxed_in": "r²SCAN", "starting_structure": "a calculated one from the Materials Project"}, "ground_state": {"method": "r²SCAN", "program": "dft", "energy_above_hull_meV_per_atom": 5, "magnetic_order": "none"}, "notes_on_the_results": {"notes": ["The cheapest pair is Be–Sn (3.82 Å), whose exchange takes 1.11 eV.", "The mean distance to the atoms that were nearest to each site goes from 2.20 to 2.49 Å with Sn on Be's site (4 P) and from 2.52 to 2.23 Å with Be on Sn's site (4 P). The distances that shorten by 0.4 Å or more, to under 3.6 Å, are 1 P–P from 4.23 to 3.59 Å and 1 P–P from 4.04 to 3.59 Å.", "The crystal's gap in r²SCAN is 1.21 eV, and the swap leaves no level deep in it, and no free electrons or holes.", "A learned potential (PET-OMat) gave DFT its first guesses, and found no other low minimum by pushing the atoms around this pair, leaving aside any in which it goes back. Also relaxed: Be–Sn (3.83 Å), 0.01 eV higher."]}, "run_times": {"this_property": ["The learned potential PET-OMat, relaxations of a supercell with an antisite pair (64 atoms, 2 defect positions): 34 s on 16 vCPUs (AMD EPYC).", "r²SCAN relaxation in a fixed cell, 3 runs (64 atoms, 9 k-points): from 23 s to 25 s (both of those: 4 steps) on 16 vCPUs (AMD EPYC), summing to 73 s.", "r²SCAN single point, 6 runs (64 atoms): from 26 s (16 k-points) to 40 s (9 k-points, spin-polarised) on 16 vCPUs (AMD EPYC), summing to 3.3 min.", "r²SCAN single point, 2 runs (8 atoms): 6 s (128 k-points) and 6 s (72 k-points) on 4 vCPUs (AMD EPYC).", "Together these used 82 vCPU-minutes.", "Its runs, timed or not, include those on the perfect crystal."]}}